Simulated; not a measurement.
{"formula": "MgC2S2O6F6", "space_group": "R-3", "property": "lattice thermal conductivity", "of": {"temperature_K": 600}, "method": {"name": "the phonons' Boltzmann equation with three-phonon, four-phonon and isotope scattering, and wave-like tunnelling between branches, on forces from r²SCAN+rVV10", "program": "The DFT code, phono3py 4.13 and FourPhonon 1.3, with our own scripts for the force constants", "known_error": "In our tests near 300 K, some in PBEsol, crystals that were too anharmonic for this method or had imaginary modes came out at 0.3 to 4 times the measured value."}, "notes": ["The crystal is taken as perfectly ordered, and any mixing of its elements on one kind of site, as in a solid solution, would usually lower the conductivity, and greatly if their masses differ widely.", "Wavevectors q are in the reciprocal axes of the conventional cell.", "The remaining notes are on the crystal's structure and ground state.", "The gap in r²SCAN+rVV10 is typically 20 to 30% too narrow, by our tests."], "caution": "Some of these results are doubtful; see the notes after them.", "values": {"conductivity_W_per_m_K": null}, "structure": {"cell": {"a": 4.942, "c": 30.427}, "sites": [["Mg", "3a", 0, 0, 0], ["C", "6c", 0, 0, 0.2211], ["S", "6c", 0, 0, 0.2817], ["O", "18f", 0.0301, 0.4039, 0.3734], ["F", "18f", 0.0294, 0.2671, 0.2066]], "relaxed_in": "r²SCAN+rVV10", "starting_structure": "a calculated one from the Materials Cloud three-dimensional crystals database, as copied in the data set Massive Atomic Diversity"}, "ground_state": {"method": "r²SCAN+rVV10", "program": "dft", "energy_above_hull_meV_per_atom": 144, "magnetic_order": "none"}, "notes_on_the_results": {"notes": ["The conductivity isn't settled, since the calculation gives its phonons a mean width of 26.7% of their frequencies, counting none as over 100%, which is too wide for the method, whose limit is 8%. That width may be the method's error, since the crystal has stiff bonds, with phonons up to 1329 cm⁻¹, and where such bonds swing, as in a molecular ion, this method can overstate four-phonon scattering. Without four-phonon scattering, whose calculated rates are unsure once they are so high, the mean width would be 4.1%. The fitted force constants give no imaginary phonon.", "Much of the heat would pass by tunnelling between modes, which this method overestimates in a crystal of weakly bound layers, chains or molecules. The solution itself came to 1.53 W/(m K), as a mean over directions. That and the figures below may be far off, and count as no values. In our tests, crystals that were too anharmonic mostly came out at 0.4 to 0.9 times their measured conductivities, but CuI at 4 times. The force constants were fitted to the forces in 82 randomly displaced supercells, with Born charges found by perturbation theory with r²SCAN.", "By direction, the solution came to 1.94 W/(m K) in the plane of a and b, and 0.73 along c. The lowest isn't settled, since much of it is tunnelling between modes, which this method overestimates across weakly bound layers or chains.", "The heat capacity is 2.75 MJ/(m³ K). In displacements as large as classical thermal motion's, the cubic forces are 19% of the harmonic ones. The strongest bonds set that figure, which says little of a loosely held atom. Over all the modes, most of which carry little heat, the phonons' widths are on average 26.7% of their frequencies, and would be 4.1% without four-phonon scattering. Four-phonon collisions make 55% of the scattering of those that carry the heat.", "Half of the heat is carried by phonons below 132 cm⁻¹, and nine tenths below 629, in a spectrum that reaches 1329 and whose widest gap runs from 770 to 1033. Half is carried by free paths of over 0.53 nm, in modes that hold 4.3% of the heat capacity. Half is carried by phonons that are faster than 1.8 km/s, and half by those that live longer than 0.31 ps. These medians follow whichever modes still carry the heat, so more scattering can raise them.", "By frequency, in steps of 200 cm⁻¹ from zero, the shares of the heat are 67, 15, 3, 7, 0, 2 and 5%. By branch, counted from the lowest at each wavevector, the first 6 carry 4, 11, 5, 0, 0 and 0%, and the other 45 together 80%.", "These are the 8 modes with the largest shares of the heat on this mesh of 441 wavevectors, each with its number of equivalent wavevectors, its frequency, speed and lifetime, and their joint share: branch 2 at q = (1/7, 0, 2/3), ×6, 32 cm⁻¹, 2.1 km/s, 1.5 ps, 1.7%; branch 2 at q = (1/7, 0, 1/3), ×6, 30 cm⁻¹, 2.1 km/s, 1.2 ps, 1.7%; branch 2 at q = (1/7, 0, 0), ×6, 29 cm⁻¹, 2.1 km/s, 0.91 ps, 1.5%; branch 2 at q = (0, 1/7, 1/3), ×6, 31 cm⁻¹, 2.1 km/s, 0.86 ps, 1.3%; branch 2 at q = (1/7, 0, 1), ×6, 34 cm⁻¹, 2.0 km/s, 1.4 ps, 1.2%; branch 3 at q = (1/7, 0, 1/3), ×6, 42 cm⁻¹, 2.7 km/s, 0.47 ps, 1.1%; branch 3 at q = (1/7, 0, 2/3), ×6, 46 cm⁻¹, 2.7 km/s, 0.40 ps, 0.8%; branch 1 at q = (0, 0, 1/3), ×2, 7 cm⁻¹, 1.8 km/s, 7.3 ps, 0.7%. The modes nearest Γ also stand for the longer waves that the mesh misses, so their shares, and those of the lowest frequencies, depend on the mesh. The four-phonon rates are sampled at random, so the lifetime and share of a mode that is scattered mostly that way can be far off.", "It would be 31% higher without four-phonon scattering, the same with one isotope of each element, and the same by relaxation times. Tunnelling between modes gives 90% of it, or 1.4 W/(m K), which is left out of the shares of the heat above. In grains of 100 nm, whose walls scatter every phonon, it is 1.53 W/(m K), or 100% as much. Of the heat in those grains, tunnelling aside, half is carried below 132 cm⁻¹ and nine tenths below 629, and the lowest three branches carry 20%. Tunnelling isn't calculated again for the mean values without four-phonon scattering, with one isotope of each element and in grains, but is held at 1.4 W/(m K).", "By the fitted force constants, the lowest optical mode at Γ is 59 cm⁻¹, moving the atoms mostly perpendicular to c, with 82% of its kinetic energy on F; and the lowest mode of the waves that double the cell, at q = (0, 0, 3/2), is 22 cm⁻¹, moving the atoms mostly perpendicular to c, with 37% of its kinetic energy on O, 25% on F and 24% on S. Under 40 cm⁻¹ the fit can be off by tens of cm⁻¹, and can hide a weak instability.", "At 600 K its phonons are strongly damped. Heat then also shifts their frequencies, which is left out, and can change the value by a third or more. The widths and the four-phonon share may be too high, and the conductivity too low, since the crystal has stiff bonds, with phonons up to 1329 cm⁻¹, and where such bonds swing, as in a molecular ion, this method can overstate four-phonon scattering.", "In its harmonic spectrum, by frozen waves, a mode at Γ or on the zone's boundary is too soft, beside the calculation's noise, to be sure of its frequency or that it's real."]}, "run_times": {"this_property": ["Drawing of randomly displaced supercells: 2 s on 4 vCPUs (AMD EPYC).", "r²SCAN+rVV10 single point, 86 runs: from 7 s (51 atoms, 2×2×2 k-mesh) to 24 s (85 atoms, 2×2×2 k-mesh) on 16 vCPUs (AMD EPYC), summing to 16 min.", "r²SCAN DFPT permittivity and Born charges with their ground state (17 atoms, 49 k-points, further k-points of its own for the field's response): 9 s on 16 vCPUs (AMD EPYC).", "phono3py and FourPhonon, phonon Boltzmann transport with three-phonon scattering and randomly sampled four-phonon processes, after a fit of force constants to given forces (17 atoms, 441 three-phonon q-points): 5.3 min on 16 vCPUs (AMD EPYC).", "Together these used 5.8 vCPU-hours."]}}